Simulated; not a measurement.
{"formula": "Mn2Au3Al3", "space_group": "P6_3/mcm", "property": "relaxed structure and formation energy", "method": {"name": "r²SCAN", "program": "our DFT code", "known_error": "On magnetic metals in our tests, it missed measured formation enthalpies by 0.08 eV per atom and volumes by 2% on average. Its competing phases and elements may have used any of our builds. Put on one zero, their energies agreed within 0.13 meV per atom in nine of ten, but about one magnetic run in fifty ended in another state."}, "notes": ["A learned potential took the relaxation's first steps, and DFT finished it. No distortion of lower symmetry was looked for, except any that an order of spins or orbitals brings, so the crystal may be unstable against one.", "The values with spin–orbit coupling rest on a further run, with no atom moved and the spins started along c. All the others leave it out. In our tests on six compounds, our DFT code and VASP differed by 0.01 eV per atom on average in the coupling's effect on the formation energy.", "The hull is built from a list of measured and predicted phases of these elements, in the same method. Most of those were relaxed by a learned potential and then loosely by DFT, which in a few left the potential's cell as it was.", "In our tests the cohesive energies of 22 transition metals missed by 0.4 eV per atom on average, and a compound carries its elements' errors in proportion.", "The states at the Fermi level are averaged over about 0.1 eV.", "The formation energy is relative to antiferromagnetic δ-Mn (lower in r²SCAN than its usual form), fcc Au and fcc Al.", "Our list of phases has no other structure of this formula, so none was compared.", "r²SCAN can give a metal moments that are too large, or that the real one lacks, and can choose the wrong order."], "structure": {"cell": {"a": 7.6, "c": 5.509}, "sites": [["Mn", "4d", "1/3", "2/3", 0], ["Au", "6g", 0.3599, 0, 0.25], ["Al", "6g", 0.707, 0, 0.25]], "relaxed_in": "r²SCAN", "before_relaxation": {"source": "a calculated one from the Alexandria database", "space_group": "P6_3/mcm", "cell": {"a": 7.671, "c": 5.426}, "sites": [["Mn", "4d", "1/3", "2/3", 0], ["Au", "6g", 0.3545, 0, 0.25], ["Al", "6g", 0.6985, 0, 0.25]]}}, "values": {"formation_energy_eV_per_atom": -0.359, "energy_above_hull_meV_per_atom": 64, "cohesive_energy_eV_per_atom": 3.8, "band_gap_eV": 0.0, "states_at_fermi_level_per_eV_per_atom": 0.27, "unenhanced_sommerfeld_coefficient_mJ_per_K2_per_mol_of_atoms": 0.65, "density_g_per_cm3": 9.42, "volume_Å3_per_atom": 17.22, "magnetic_order": "ferromagnetic", "kind_of_order_is_decided_in_this_method": true, "net_moment_μB_per_formula_unit": 7.99, "formation_energy_with_spin_orbit_eV_per_atom": -0.388, "band_gap_with_spin_orbit_eV": 0.0, "states_at_fermi_level_with_spin_orbit_per_eV_per_atom": 0.29, "dimensions_of_bonding": 3, "is_polar": false, "nearest_neighbours_Å": {"Au–Al": 2.52, "Mn–Mn": 2.75}, "neighbours": {"Mn": "2 Mn at 2.75 Å, 6 Au at 2.80 Å and 6 Al at 3.03 Å", "Au": "5 Al (2 at 2.52, 1 at 2.64 and 2 at 2.80 Å) and 4 Mn at 2.80 Å", "Al": "5 Au (2 at 2.52, 1 at 2.64 and 2 at 2.80 Å) and 4 Mn at 3.03 Å"}, "shortest_distances_of_other_pairs_Å": {"Au–Au": 3.48, "Al–Al": 3.54}, "lowest_mixture_of_other_formulas": [{"formula": "AuAl2", "space_group": "Fm-3m", "share_of_atoms": 0.562, "formation_energy_eV_per_atom": -0.483, "structure_is_from": "the Materials Project"}, {"formula": "MnAu", "space_group": "P4/mmm", "share_of_atoms": 0.25, "formation_energy_eV_per_atom": -0.345, "structure_is_from": "the Materials Project"}, {"formula": "Mn2Au", "space_group": "I4/mmm", "share_of_atoms": 0.188, "formation_energy_eV_per_atom": -0.344, "structure_is_from": "the Materials Project"}], "energy_above_that_mixture_meV_per_atom": 64}, "run_times": {"relaxation_and_ground_state": ["The learned potential PET-OMat, first guess at the structure, which DFT may not use (16 atoms): 9 s on 4 vCPUs (AMD EPYC).", "Our DFT code, r²SCAN single point, 5 runs (16 atoms, spin-polarised): from 14 s to 24 s (both of those: 175 k-points, light settings) on 4 vCPUs (Intel Xeon), summing to 94 s.", "Our DFT code, r²SCAN single point, 14 runs (spin-polarised): from 7 s (16 atoms, 252 k-points, light settings) to 71 s (32 atoms, 144 k-points, light settings) on 16 vCPUs (Intel Xeon), summing to 7.7 min.", "Our DFT code, r²SCAN relaxation, 6 runs (spin-polarised): from 21 s (16 atoms, 175 k-points, 6 steps) to 2.4 min (32 atoms, 216 k-points, 4 steps) on 16 vCPUs, summing to 5.4 min.", "Our DFT code, r²SCAN single point with band energies (16 atoms, 432 k-points, bands at 96 k-points, spin-polarised): 48 s on 16 vCPUs (Intel Xeon).", "Our DFT code, r²SCAN single point with density of states (16 atoms, 96 k-points, 768-point k-mesh for the density of states, spin-polarised): 27 s on 16 vCPUs (Intel Xeon).", "Our DFT code, r²SCAN+SOC single point with density of states (16 atoms, 96 k-points, 768-point k-mesh for the density of states): 47 s on 16 vCPUs (Intel Xeon).", "Together these used 4.2 vCPU-hours."]}}